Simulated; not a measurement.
{"material": "amorphous Sc₀.₈Nb₀.₂O₁.₂₄N₀.₃₁ on 4H-SiC", "family": "amorphous insulators on GaN and silicon carbide", "design": {"channel": "4H-SiC", "host": "Sc", "guest": "Nb", "share": 0.2, "nitrogen": 0.2}, "what": "one periodic stack of amorphous Sc₀.₈Nb₀.₂O₁.₂₄N₀.₃₁ and 4H-SiC(0001), with two interfaces", "formula": "Nb8Sc32C120H24N14O59Si120", "method": "Quenched from the melt with the learned potential PET-MAD, and partly relaxed in r²SCAN with the channel's inner planes held. The barriers use this stack's line-up, HSE06 edges for the channel, and dielectric-dependent PBE0 edges for the vibrating glass. The channel is two mirrored halves, whose backs are capped with hydrogen and face each other across a gap.", "check_against_measurements": {"summary": "Barriers for holes were compared with 18 photoemission values from three groups, mostly of simple oxides on GaN. A change of insulator within one group's values was 0.63 eV off, against 1.03 eV for predicting no change, but among the metal oxides alone it was hardly better than predicting no change. Barriers for electrons failed the same check (1.6 eV off, no better than no change), and oxynitrides, the interface's own dipole and the other properties are unchecked.", "properties": {"barrier for holes": {"bar": "missed, with an error in a change of 0.63 eV, where 0.5 was allowed and predicting no change gives 1.03", "least_change_taken_as_resolved": "0.65 eV"}}, "failed": {"barrier for electrons": "an error in a change of 1.63 eV, against a bar of 0.50 and 1.60 for predicting no change"}}, "known_limit": "Against 12 measured cases on GaN and SiC, ten of this method's conduction edges were within about 0.8 eV, as often high as low. MgO's was about 3 eV too low, and that of an oxide of Al and Ti 1.5 eV too high. So a change in the barrier for electrons between insulators was no better than predicting none.", "caveats": ["By our own rule, a cell is partly crystallised if its cations' strongest Bragg peak is over half a perfect crystal's. Glassy ones have 0.15 to 0.4 of it, and some lie between.", "The hybrid's gaps of these glasses can miss those of real films by about 2 eV either way. Silica's is 9.9 eV against a measured 8.9 (Afanas'ev and Stesmans, 2000), and MgO's barriers on GaN are 2.3 eV for holes and 0.1 for electrons, against a measured 1.2 and 2.8 (Supardan and colleagues, 2019)."], "quench_ps": 13.8, "partly_crystallised": false, "strongest_bragg_peak_of_the_cations": 0.284, "barriers_ev": {"electrons": -0.326, "holes": 1.726}, "r2scan_gap_at_one_k_point_ev": 1.412, "largest_force_left_ev_angstrom": 0.1, "structure_from_learned_potential": {"lattice_angstrom": [[9.228, 5.328, 0.0], [-9.228, 5.328, 0.0], [0.0, 0.0, 43.832]], "sites_fractional": [["Si", 0.9989, 0.5079, 0.6259], ["Si", 0.1661, 0.841, 0.6244], ["Si", 0.0003, 0.0113, 0.6255], ["Si", 0.1674, 0.3411, 0.626], ["Si", 0.3333, 0.6727, 0.6254], ["Si", 0.3344, 0.1733, 0.6258], ["Si", 0.4994, 0.5047, 0.6259], ["Si", 0.6663, 0.8404, 0.6258], ["Si", 0.5005, 0.006, 0.6239], ["Si", 0.6689, 0.3402, 0.6251], ["Si", 0.8352, 0.6777, 0.6257], ["Si", 0.833, 0.1743, 0.6247], ["C", 0.1659, 0.6718, 0.6114], ["C", 0.3335, 0.0057, 0.6108], ["C", 0.1677, 0.1741, 0.6112], ["C", 0.3338, 0.5061, 0.6111], ["C", 0.4991, 0.8377, 0.6107], ["C", 0.5021, 0.3393, 0.6114], ["C", 0.6665, 0.6721, 0.6116], ["C", 0.8328, 0.007, 0.6108], ["C", 0.6671, 0.1729, 0.6105], ["C", 0.8345, 0.5087, 0.6114], ["C", 0.0006, 0.8429, 0.611], ["C", 1.0, 0.3413, 0.6115], ["Si", 0.1664, 0.667, 0.5679], ["Si", 0.3331, 0.001, 0.5677], ["Si", 0.1667, 0.1679, 0.5681], ["Si", 0.3334, 0.5009, 0.5681], ["Si", 0.4997, 0.8336, 0.5678], ["Si", 0.5003, 0.3344, 0.5681], ["Si", 0.6665, 0.6674, 0.5682], ["Si", 0.8333, 0.0012, 0.5679], ["Si", 0.6668, 0.1676, 0.5675], ["Si", 0.8335, 0.5016, 0.568], ["Si", 1.0, 0.8352, 0.5678], ["Si", 0.0001, 0.3348, 0.568], ["C", 0.1667, 0.5, 0.5535], ["C", 0.3333, 0.8333, 0.5535], ["C", 0.1667, 1.0, 0.5535], ["C", 0.3333, 0.3333, 0.5535], ["C", 0.5, 0.6667, 0.5535], ["C", 0.5, 0.1667, 0.5535], ["C", 0.6667, 0.5, 0.5535], ["C", 0.8333, 0.8333, 0.5535], ["C", 0.6667, 1.0, 0.5535], ["C", 0.8333, 0.3333, 0.5535], ["C", 0.0, 0.6667, 0.5535], ["C", 0.0, 0.1667, 0.5535], ["Si", 0.1667, 0.5, 0.5103], ["Si", 0.3333, 0.8333, 0.5103], ["Si", 0.1667, 1.0, 0.5103], ["Si", 0.3333, 0.3333, 0.5103], ["Si", 0.5, 0.6667, 0.5103], ["Si", 0.5, 0.1667, 0.5103], ["Si", 0.6667, 0.5, 0.5103], ["Si", 0.8333, 0.8333, 0.5103], ["Si", 0.6667, 1.0, 0.5103], ["Si", 0.8333, 0.3333, 0.5103], ["Si", 0.0, 0.6667, 0.5103], ["Si", 0.0, 0.1667, 0.5103], ["C", 0.1667, 0.6667, 0.4959], ["C", 0.3333, 0.0, 0.4959], ["C", 0.1667, 0.1667, 0.4959], ["C", 0.3333, 0.5, 0.4959], ["C", 0.5, 0.8333, 0.4959], ["C", 0.5, 0.3333, 0.4959], ["C", 0.6667, 0.6667, 0.4959], ["C", 0.8333, 0.0, 0.4959], ["C", 0.6667, 0.1667, 0.4959], ["C", 0.8333, 0.5, 0.4959], ["C", 0.0, 0.8333, 0.4959], ["C", 0.0, 0.3333, 0.4959], ["Si", 0.1667, 0.6667, 0.4529], ["Si", 0.3333, 0.0, 0.4529], ["Si", 0.1667, 0.1667, 0.4529], ["Si", 0.3333, 0.5, 0.4529], ["Si", 0.5, 0.8333, 0.4529], ["Si", 0.5, 0.3333, 0.4529], ["Si", 0.6667, 0.6667, 0.4529], ["Si", 0.8333, 0.0, 0.4529], ["Si", 0.6667, 0.1667, 0.4529], ["Si", 0.8333, 0.5, 0.4529], ["Si", 0.0, 0.8333, 0.4529], ["Si", 0.0, 0.3333, 0.4529], ["C", 1.0, 0.5, 0.4386], ["C", 0.1667, 0.8333, 0.4386], ["C", 0.0, 0.0, 0.4386], ["C", 0.1667, 0.3333, 0.4386], ["C", 0.3333, 0.6667, 0.4386], ["C", 0.3333, 0.1667, 0.4386], ["C", 0.5, 0.5, 0.4386], ["C", 0.6667, 0.8333, 0.4386], ["C", 0.5, 1.0, 0.4386], ["C", 0.6667, 0.3333, 0.4386], ["C", 0.8333, 0.6667, 0.4386], ["C", 0.8333, 0.1667, 0.4386], ["Si", 1.0, 0.5, 0.3954], ["Si", 0.1667, 0.8333, 0.3954], ["Si", 0.0, 0.0, 0.3954], ["Si", 0.1667, 0.3333, 0.3954], ["Si", 0.3333, 0.6667, 0.3954], ["Si", 0.3333, 0.1667, 0.3954], ["Si", 0.5, 0.5, 0.3954], ["Si", 0.6667, 0.8333, 0.3954], ["Si", 0.5, 1.0, 0.3954], ["Si", 0.6667, 0.3333, 0.3954], ["Si", 0.8333, 0.6667, 0.3954], ["Si", 0.8333, 0.1667, 0.3954], ["C", 0.1667, 0.6667, 0.3811], ["C", 0.3333, 0.0, 0.3811], ["C", 0.1667, 0.1667, 0.3811], ["C", 0.3333, 0.5, 0.3811], ["C", 0.5, 0.8333, 0.3811], ["C", 0.5, 0.3333, 0.3811], ["C", 0.6667, 0.6667, 0.3811], ["C", 0.8333, 0.0, 0.3811], ["C", 0.6667, 0.1667, 0.3811], ["C", 0.8333, 0.5, 0.3811], ["C", 0.0, 0.8333, 0.3811], ["C", 0.0, 0.3333, 0.3811], ["H", 0.1667, 0.6667, 0.3566], ["H", 0.3333, 0.0, 0.3566], ["H", 0.1667, 0.1667, 0.3566], ["H", 0.3333, 0.5, 0.3566], ["H", 0.5, 0.8333, 0.3566], ["H", 0.5, 0.3333, 0.3566], ["H", 0.6667, 0.6667, 0.3566], ["H", 0.8333, 0.0, 0.3566], ["H", 0.6667, 0.1667, 0.3566], ["H", 0.8333, 0.5, 0.3566], ["H", 0.0, 0.8333, 0.3566], ["H", 0.0, 0.3333, 0.3566], ["Si", 0.9984, 0.4982, 0.9982], ["Si", 0.1666, 0.8323, 0.0002], ["Si", 0.0018, 0.9996, 0.9992], ["Si", 0.1657, 0.3311, 0.9997], ["Si", 0.333, 0.6664, 0.9994], ["Si", 0.3343, 0.1669, 0.9988], ["Si", 0.4993, 0.5006, 0.9991], ["Si", 0.6667, 0.8325, 0.9996], ["Si", 0.5021, 0.9995, 0.9991], ["Si", 0.6661, 0.3338, 0.999], ["Si", 0.8335, 0.6659, 0.9993], ["Si", 0.8335, 0.1664, 0.9978], ["C", 0.1662, 0.6651, 0.0136], ["C", 0.3339, 0.9992, 0.0139], ["C", 0.1671, 0.1661, 0.014], ["C", 0.3332, 0.4998, 0.0137], ["C", 0.5001, 0.8318, 0.0137], ["C", 0.5005, 0.3351, 0.0135], ["C", 0.6666, 0.666, 0.0134], ["C", 0.8331, 0.999, 0.0136], ["C", 0.6671, 0.1675, 0.0134], ["C", 0.8331, 0.4997, 0.0138], ["C", 0.9997, 0.8319, 0.0138], ["C", 0.9999, 0.3329, 0.0135], ["Si", 0.1665, 0.6662, 0.0571], ["Si", 0.3335, 0.0, 0.057], ["Si", 0.1666, 0.1666, 0.0571], ["Si", 0.3332, 0.4999, 0.0572], ["Si", 0.5, 0.8332, 0.0572], ["Si", 0.5002, 0.3337, 0.057], ["Si", 0.6667, 0.6665, 0.0571], ["Si", 0.8333, 0.0001, 0.0569], ["Si", 0.6668, 0.167, 0.0568], ["Si", 0.8333, 0.4998, 0.057], ["Si", 0.9999, 0.8331, 0.0572], ["Si", 0.9997, 0.3331, 0.0568], ["C", 0.1667, 0.5, 0.0717], ["C", 0.3333, 0.8333, 0.0717], ["C", 0.1667, 1.0, 0.0717], ["C", 0.3333, 0.3333, 0.0717], ["C", 0.5, 0.6667, 0.0717], ["C", 0.5, 0.1667, 0.0717], ["C", 0.6667, 0.5, 0.0717], ["C", 0.8333, 0.8333, 0.0717], ["C", 0.6667, 1.0, 0.0717], ["C", 0.8333, 0.3333, 0.0717], ["C", 0.0, 0.6667, 0.0717], ["C", 0.0, 0.1667, 0.0717], ["Si", 0.1667, 0.5, 0.1149], ["Si", 0.3333, 0.8333, 0.1149], ["Si", 0.1667, 1.0, 0.1149], ["Si", 0.3333, 0.3333, 0.1149], ["Si", 0.5, 0.6667, 0.1149], ["Si", 0.5, 0.1667, 0.1149], ["Si", 0.6667, 0.5, 0.1149], ["Si", 0.8333, 0.8333, 0.1149], ["Si", 0.6667, 1.0, 0.1149], ["Si", 0.8333, 0.3333, 0.1149], ["Si", 0.0, 0.6667, 0.1149], ["Si", 0.0, 0.1667, 0.1149], ["C", 0.1667, 0.6667, 0.1293], ["C", 0.3333, 0.0, 0.1293], ["C", 0.1667, 0.1667, 0.1293], ["C", 0.3333, 0.5, 0.1293], ["C", 0.5, 0.8333, 0.1293], ["C", 0.5, 0.3333, 0.1293], ["C", 0.6667, 0.6667, 0.1293], ["C", 0.8333, 0.0, 0.1293], ["C", 0.6667, 0.1667, 0.1293], ["C", 0.8333, 0.5, 0.1293], ["C", 0.0, 0.8333, 0.1293], ["C", 0.0, 0.3333, 0.1293], ["Si", 0.1667, 0.6667, 0.1723], ["Si", 0.3333, 0.0, 0.1723], ["Si", 0.1667, 0.1667, 0.1723], ["Si", 0.3333, 0.5, 0.1723], ["Si", 0.5, 0.8333, 0.1723], ["Si", 0.5, 0.3333, 0.1723], ["Si", 0.6667, 0.6667, 0.1723], ["Si", 0.8333, 0.0, 0.1723], ["Si", 0.6667, 0.1667, 0.1723], ["Si", 0.8333, 0.5, 0.1723], ["Si", 0.0, 0.8333, 0.1723], ["Si", 0.0, 0.3333, 0.1723], ["C", 1.0, 0.5, 0.1866], ["C", 0.1667, 0.8333, 0.1866], ["C", 0.0, 0.0, 0.1866], ["C", 0.1667, 0.3333, 0.1866], ["C", 0.3333, 0.6667, 0.1866], ["C", 0.3333, 0.1667, 0.1866], ["C", 0.5, 0.5, 0.1866], ["C", 0.6667, 0.8333, 0.1866], ["C", 0.5, 1.0, 0.1866], ["C", 0.6667, 0.3333, 0.1866], ["C", 0.8333, 0.6667, 0.1866], ["C", 0.8333, 0.1667, 0.1866], ["Si", 1.0, 0.5, 0.2298], ["Si", 0.1667, 0.8333, 0.2298], ["Si", 0.0, 0.0, 0.2298], ["Si", 0.1667, 0.3333, 0.2298], ["Si", 0.3333, 0.6667, 0.2298], ["Si", 0.3333, 0.1667, 0.2298], ["Si", 0.5, 0.5, 0.2298], ["Si", 0.6667, 0.8333, 0.2298], ["Si", 0.5, 1.0, 0.2298], ["Si", 0.6667, 0.3333, 0.2298], ["Si", 0.8333, 0.6667, 0.2298], ["Si", 0.8333, 0.1667, 0.2298], ["C", 0.1667, 0.6667, 0.2442], ["C", 0.3333, 0.0, 0.2442], ["C", 0.1667, 0.1667, 0.2442], ["C", 0.3333, 0.5, 0.2442], ["C", 0.5, 0.8333, 0.2442], ["C", 0.5, 0.3333, 0.2442], ["C", 0.6667, 0.6667, 0.2442], ["C", 0.8333, 0.0, 0.2442], ["C", 0.6667, 0.1667, 0.2442], ["C", 0.8333, 0.5, 0.2442], ["C", 0.0, 0.8333, 0.2442], ["C", 0.0, 0.3333, 0.2442], ["H", 0.1667, 0.6667, 0.2686], ["H", 0.3333, 0.0, 0.2686], ["H", 0.1667, 0.1667, 0.2686], ["H", 0.3333, 0.5, 0.2686], ["H", 0.5, 0.8333, 0.2686], ["H", 0.5, 0.3333, 0.2686], ["H", 0.6667, 0.6667, 0.2686], ["H", 0.8333, 0.0, 0.2686], ["H", 0.6667, 0.1667, 0.2686], ["H", 0.8333, 0.5, 0.2686], ["H", 0.0, 0.8333, 0.2686], ["H", 0.0, 0.3333, 0.2686], ["O", 0.3302, 0.675, 0.6635], ["Sc", 0.5019, 0.9557, 0.8724], ["N", 0.6657, 0.8461, 0.6646], ["Sc", 0.3361, 0.896, 0.6906], ["O", 0.6881, 0.0029, 0.8447], ["Sc", 0.1709, 0.5265, 0.6949], ["O", 0.2246, 0.4889, 0.8436], ["O", 0.8349, 0.5249, 0.7178], ["N", 0.8327, 0.1638, 0.959], ["O", 0.0195, 0.8117, 0.8955], ["O", 0.3399, 0.0312, 0.7215], ["O", 0.4921, 0.8538, 0.7137], ["Sc", 0.4929, 0.196, 0.7471], ["O", 0.8802, 0.8426, 0.777], ["O", 0.1644, 0.8395, 0.6619], ["O", 0.5413, 0.8104, 0.894], ["Sc", 0.8896, 0.4497, 0.8107], ["Sc", 0.6674, 0.0144, 0.6892], ["O", 0.6602, 0.6423, 0.8959], ["O", 0.1488, 0.184, 0.719], ["O", 0.3337, 0.6601, 0.961], ["Sc", 0.2135, 0.8822, 0.7549], ["N", 0.0229, 0.6127, 0.8468], ["O", 0.4336, 0.3358, 0.8446], ["O", 0.0692, 0.4605, 0.7928], ["Sc", 0.2961, 0.1556, 0.8178], ["O", 0.4938, 0.359, 0.9041], ["O", 0.3311, 0.5091, 0.7148], ["Nb", 0.0937, 0.297, 0.8126], ["O", 0.1703, 0.0216, 0.7792], ["O", 0.8708, 0.8078, 0.8467], ["N", 0.9734, 0.3425, 0.7137], ["O", 0.6899, 0.3466, 0.6625], ["Sc", 0.5084, 0.6706, 0.6908], ["Sc", 0.0097, 0.0215, 0.7532], ["Nb", 0.8142, 0.3655, 0.6966], ["N", 0.3392, 0.1686, 0.9602], ["O", 0.1765, 0.3383, 0.9617], ["O", 0.8521, 0.6999, 0.663], ["Sc", 0.0022, 0.6746, 0.9354], ["O", 0.8315, 0.6603, 0.9611], ["Nb", 0.0126, 0.1932, 0.6937], ["Sc", 0.1618, 0.492, 0.9365], ["O", 0.6642, 0.8267, 0.9611], ["N", 0.0861, 0.1512, 0.8391], ["O", 0.994, 0.5163, 0.6648], ["O", 0.4886, 0.5021, 0.6634], ["Sc", 0.6064, 0.0854, 0.8075], ["O", 0.6694, 0.7018, 0.7189], ["Sc", 0.6597, 0.5012, 0.934], ["Sc", 0.8434, 0.6317, 0.8723], ["Sc", 0.7765, 0.6628, 0.7527], ["O", 0.5722, 0.6139, 0.8374], ["O", 0.9979, 0.9949, 0.9621], ["Sc", 0.4494, 0.4924, 0.8742], ["O", 0.1793, 0.7172, 0.715], ["O", 0.4544, 0.3449, 0.7309], ["O", 0.1643, 0.8289, 0.962], ["Nb", 0.5041, 0.855, 0.7588], ["O", 0.1139, 0.7396, 0.788], ["N", 0.9295, 0.3132, 0.8419], ["N", 0.1573, 0.3408, 0.6651], ["O", 0.6721, 0.3458, 0.9609], ["Sc", 0.8427, 0.9994, 0.9405], ["N", 0.6867, 0.1777, 0.8919], ["O", 0.9896, 0.0238, 0.6631], ["N", 0.4296, 0.9729, 0.7736], ["O", 0.7147, 0.4402, 0.8448], ["O", 0.8297, 0.1821, 0.6628], ["Sc", 0.3408, 0.9989, 0.9416], ["O", 0.6862, 0.985, 0.7767], ["Sc", 0.0045, 0.7041, 0.6931], ["O", 0.5803, 0.5653, 0.7757], ["O", 0.5046, 0.0081, 0.6613], ["Sc", 0.3091, 0.2968, 0.9333], ["Nb", 0.0495, 0.0139, 0.8744], ["O", 0.2735, 0.3416, 0.7941], ["Sc", 0.9991, 0.8193, 0.8097], ["N", 0.9972, 0.4998, 0.9588], ["Nb", 0.8354, 0.1628, 0.8735], ["Sc", 0.833, 0.8538, 0.692], ["Sc", 0.1902, 0.8133, 0.8711], ["Sc", 0.6961, 0.8163, 0.8642], ["O", 0.1855, 0.1455, 0.8997], ["O", 0.7467, 0.2637, 0.7846], ["O", 0.3513, 0.9718, 0.8964], ["Sc", 0.4981, 0.6922, 0.9323], ["O", 0.8257, 0.5071, 0.9088], ["O", 0.3345, 0.501, 0.9098], ["N", 0.8432, 0.0347, 0.7171], ["O", 0.4917, 0.1127, 0.8407], ["O", 0.9832, 0.8369, 0.7226], ["Sc", 0.3826, 0.4757, 0.7583], ["Nb", 0.0769, 0.4886, 0.868], ["Sc", 0.8179, 0.3152, 0.9348], ["O", 0.339, 0.1811, 0.6625], ["O", 0.1465, 0.6322, 0.9025], ["Sc", 0.8306, 0.1838, 0.7535], ["O", 0.9874, 0.1766, 0.7774], ["N", 0.8707, 0.0048, 0.8902], ["Sc", 0.343, 0.3207, 0.6926], ["N", 0.3835, 0.6707, 0.7744], ["O", 0.6735, 0.1984, 0.7198], ["O", 0.3421, 0.8036, 0.8444], ["O", 0.1623, 0.9557, 0.8424], ["O", 0.5011, 0.5086, 0.9604], ["Nb", 0.594, 0.4727, 0.8123], ["O", 0.9916, 0.3379, 0.9019], ["Sc", 0.565, 0.271, 0.8717], ["O", 0.7993, 0.5688, 0.7944], ["O", 0.4973, 0.9901, 0.962], ["O", 0.4938, 0.2836, 0.7911], ["Sc", 0.2398, 0.6648, 0.8081]]}, "structure_after_r2scan": {"lattice_angstrom": [[9.228, 5.328, 0.0], [-9.228, 5.328, 0.0], [0.0, 0.0, 43.832]], "sites_fractional": [["Si", 0.9983, 0.5038, 0.626], ["Si", 0.1656, 0.8371, 0.6247], ["Si", 0.9997, 0.0069, 0.6255], ["Si", 0.167, 0.337, 0.6263], ["Si", 0.3329, 0.6694, 0.6257], ["Si", 0.3338, 0.1692, 0.626], ["Si", 0.499, 0.501, 0.6259], ["Si", 0.6661, 0.8365, 0.6261], ["Si", 0.5003, 0.0026, 0.6243], ["Si", 0.6683, 0.3364, 0.6254], ["Si", 0.8345, 0.6732, 0.6258], ["Si", 0.8324, 0.1706, 0.6249], ["C", 0.1655, 0.6685, 0.6117], ["C", 0.3332, 0.0023, 0.6111], ["C", 0.1673, 0.1705, 0.6114], ["C", 0.3334, 0.503, 0.6115], ["C", 0.4989, 0.8349, 0.611], ["C", 0.5014, 0.3359, 0.6116], ["C", 0.6662, 0.6686, 0.6118], ["C", 0.8325, 0.0039, 0.611], ["C", 0.6666, 0.1697, 0.6108], ["C", 0.8339, 0.5049, 0.6117], ["C", 0.0002, 0.8391, 0.6112], ["C", 0.9996, 0.3376, 0.6118], ["Si", 0.1663, 0.6665, 0.568], ["Si", 0.3331, 0.0004, 0.5679], ["Si", 0.1667, 0.1673, 0.5682], ["Si", 0.3333, 0.5004, 0.5682], ["Si", 0.4997, 0.8331, 0.5679], ["Si", 0.5004, 0.3338, 0.5682], ["Si", 0.6664, 0.6668, 0.5683], ["Si", 0.833, 0.0006, 0.5679], ["Si", 0.6666, 0.167, 0.5677], ["Si", 0.8334, 0.5009, 0.5681], ["Si", 1.0, 0.8346, 0.5679], ["Si", 0.0, 0.3341, 0.5681], ["C", 0.1667, 0.5, 0.5535], ["C", 0.3333, 0.8333, 0.5535], ["C", 0.1667, 1.0, 0.5535], ["C", 0.3333, 0.3333, 0.5535], ["C", 0.5, 0.6667, 0.5535], ["C", 0.5, 0.1667, 0.5535], ["C", 0.6667, 0.5, 0.5535], ["C", 0.8333, 0.8333, 0.5535], ["C", 0.6667, 1.0, 0.5535], ["C", 0.8333, 0.3333, 0.5535], ["C", 0.0, 0.6667, 0.5535], ["C", 0.0, 0.1667, 0.5535], ["Si", 0.1667, 0.5, 0.5103], ["Si", 0.3333, 0.8333, 0.5103], ["Si", 0.1667, 1.0, 0.5103], ["Si", 0.3333, 0.3333, 0.5103], ["Si", 0.5, 0.6667, 0.5103], ["Si", 0.5, 0.1667, 0.5103], ["Si", 0.6667, 0.5, 0.5103], ["Si", 0.8333, 0.8333, 0.5103], ["Si", 0.6667, 1.0, 0.5103], ["Si", 0.8333, 0.3333, 0.5103], ["Si", 0.0, 0.6667, 0.5103], ["Si", 0.0, 0.1667, 0.5103], ["C", 0.1667, 0.6667, 0.4959], ["C", 0.3333, 0.0, 0.4959], ["C", 0.1667, 0.1667, 0.4959], ["C", 0.3333, 0.5, 0.4959], ["C", 0.5, 0.8333, 0.4959], ["C", 0.5, 0.3333, 0.4959], ["C", 0.6667, 0.6667, 0.4959], ["C", 0.8333, 0.0, 0.4959], ["C", 0.6667, 0.1667, 0.4959], ["C", 0.8333, 0.5, 0.4959], ["C", 0.0, 0.8333, 0.4959], ["C", 0.0, 0.3333, 0.4959], ["Si", 0.1667, 0.6667, 0.4529], ["Si", 0.3333, 0.0, 0.4529], ["Si", 0.1667, 0.1667, 0.4529], ["Si", 0.3333, 0.5, 0.4529], ["Si", 0.5, 0.8333, 0.4529], ["Si", 0.5, 0.3333, 0.4529], ["Si", 0.6667, 0.6667, 0.4529], ["Si", 0.8333, 0.0, 0.4529], ["Si", 0.6667, 0.1667, 0.4529], ["Si", 0.8333, 0.5, 0.4529], ["Si", 0.0, 0.8333, 0.4529], ["Si", 0.0, 0.3333, 0.4529], ["C", 1.0, 0.5, 0.4386], ["C", 0.1667, 0.8333, 0.4386], ["C", 0.0, 0.0, 0.4386], ["C", 0.1667, 0.3333, 0.4386], ["C", 0.3333, 0.6667, 0.4386], ["C", 0.3333, 0.1667, 0.4386], ["C", 0.5, 0.5, 0.4386], ["C", 0.6667, 0.8333, 0.4386], ["C", 0.5, 1.0, 0.4386], ["C", 0.6667, 0.3333, 0.4386], ["C", 0.8333, 0.6667, 0.4386], ["C", 0.8333, 0.1667, 0.4386], ["Si", 1.0, 0.5, 0.3954], ["Si", 0.1667, 0.8333, 0.3954], ["Si", 0.0, 0.0, 0.3954], ["Si", 0.1667, 0.3333, 0.3954], ["Si", 0.3333, 0.6667, 0.3954], ["Si", 0.3333, 0.1667, 0.3954], ["Si", 0.5, 0.5, 0.3954], ["Si", 0.6667, 0.8333, 0.3954], ["Si", 0.5, 1.0, 0.3954], ["Si", 0.6667, 0.3333, 0.3954], ["Si", 0.8333, 0.6667, 0.3954], ["Si", 0.8333, 0.1667, 0.3954], ["C", 0.1667, 0.6667, 0.3811], ["C", 0.3333, 0.0, 0.3811], ["C", 0.1667, 0.1667, 0.3811], ["C", 0.3333, 0.5, 0.3811], ["C", 0.5, 0.8333, 0.3811], ["C", 0.5, 0.3333, 0.3811], ["C", 0.6667, 0.6667, 0.3811], ["C", 0.8333, 0.0, 0.3811], ["C", 0.6667, 0.1667, 0.3811], ["C", 0.8333, 0.5, 0.3811], ["C", 0.0, 0.8333, 0.3811], ["C", 0.0, 0.3333, 0.3811], ["H", 0.1667, 0.6667, 0.3566], ["H", 0.3333, 0.0, 0.3566], ["H", 0.1667, 0.1667, 0.3566], ["H", 0.3333, 0.5, 0.3566], ["H", 0.5, 0.8333, 0.3566], ["H", 0.5, 0.3333, 0.3566], ["H", 0.6667, 0.6667, 0.3566], ["H", 0.8333, 0.0, 0.3566], ["H", 0.6667, 0.1667, 0.3566], ["H", 0.8333, 0.5, 0.3566], ["H", 0.0, 0.8333, 0.3566], ["H", 0.0, 0.3333, 0.3566], ["Si", 0.9985, 0.4948, 0.9987], ["Si", 0.1658, 0.8293, 0.0005], ["Si", 0.0005, 0.9966, 0.9996], ["Si", 0.1663, 0.3279, 0.0001], ["Si", 0.3332, 0.6633, 0.9997], ["Si", 0.3341, 0.1638, 0.9994], ["Si", 0.4995, 0.4975, 0.9995], ["Si", 0.666, 0.8295, 1.0], ["Si", 0.5008, 0.9965, 0.9996], ["Si", 0.6663, 0.3305, 0.9995], ["Si", 0.833, 0.6626, 0.9995], ["Si", 0.8332, 0.1632, 0.9984], ["C", 0.1665, 0.6628, 0.0136], ["C", 0.333, 0.9962, 0.0142], ["C", 0.1665, 0.1631, 0.0142], ["C", 0.3334, 0.4971, 0.0139], ["C", 0.4998, 0.8294, 0.0138], ["C", 0.5008, 0.3324, 0.0137], ["C", 0.6666, 0.6635, 0.0136], ["C", 0.8324, 0.9962, 0.0139], ["C", 0.6665, 0.1645, 0.0136], ["C", 0.8332, 0.497, 0.014], ["C", 0.9992, 0.8293, 0.0139], ["C", 0.0002, 0.3299, 0.0137], ["Si", 0.1666, 0.6657, 0.0571], ["Si", 0.3332, 0.9994, 0.0572], ["Si", 0.1664, 0.1659, 0.0572], ["Si", 0.3334, 0.4994, 0.0572], ["Si", 0.4998, 0.8326, 0.0572], ["Si", 0.5002, 0.3333, 0.0571], ["Si", 0.6667, 0.666, 0.0571], ["Si", 0.833, 0.9995, 0.057], ["Si", 0.6667, 0.1665, 0.0569], ["Si", 0.8334, 0.4994, 0.0571], ["Si", 0.9997, 0.8326, 0.0572], ["Si", 0.9998, 0.3326, 0.0569], ["C", 0.1667, 0.5, 0.0717], ["C", 0.3333, 0.8333, 0.0717], ["C", 0.1667, 1.0, 0.0717], ["C", 0.3333, 0.3333, 0.0717], ["C", 0.5, 0.6667, 0.0717], ["C", 0.5, 0.1667, 0.0717], ["C", 0.6667, 0.5, 0.0717], ["C", 0.8333, 0.8333, 0.0717], ["C", 0.6667, 1.0, 0.0717], ["C", 0.8333, 0.3333, 0.0717], ["C", 0.0, 0.6667, 0.0717], ["C", 0.0, 0.1667, 0.0717], ["Si", 0.1667, 0.5, 0.1149], ["Si", 0.3333, 0.8333, 0.1149], ["Si", 0.1667, 1.0, 0.1149], ["Si", 0.3333, 0.3333, 0.1149], ["Si", 0.5, 0.6667, 0.1149], ["Si", 0.5, 0.1667, 0.1149], ["Si", 0.6667, 0.5, 0.1149], ["Si", 0.8333, 0.8333, 0.1149], ["Si", 0.6667, 1.0, 0.1149], ["Si", 0.8333, 0.3333, 0.1149], ["Si", 0.0, 0.6667, 0.1149], ["Si", 0.0, 0.1667, 0.1149], ["C", 0.1667, 0.6667, 0.1293], ["C", 0.3333, 0.0, 0.1293], ["C", 0.1667, 0.1667, 0.1293], ["C", 0.3333, 0.5, 0.1293], ["C", 0.5, 0.8333, 0.1293], ["C", 0.5, 0.3333, 0.1293], ["C", 0.6667, 0.6667, 0.1293], ["C", 0.8333, 0.0, 0.1293], ["C", 0.6667, 0.1667, 0.1293], ["C", 0.8333, 0.5, 0.1293], ["C", 0.0, 0.8333, 0.1293], ["C", 0.0, 0.3333, 0.1293], ["Si", 0.1667, 0.6667, 0.1723], ["Si", 0.3333, 0.0, 0.1723], ["Si", 0.1667, 0.1667, 0.1723], ["Si", 0.3333, 0.5, 0.1723], ["Si", 0.5, 0.8333, 0.1723], ["Si", 0.5, 0.3333, 0.1723], ["Si", 0.6667, 0.6667, 0.1723], ["Si", 0.8333, 0.0, 0.1723], ["Si", 0.6667, 0.1667, 0.1723], ["Si", 0.8333, 0.5, 0.1723], ["Si", 0.0, 0.8333, 0.1723], ["Si", 0.0, 0.3333, 0.1723], ["C", 1.0, 0.5, 0.1866], ["C", 0.1667, 0.8333, 0.1866], ["C", 0.0, 0.0, 0.1866], ["C", 0.1667, 0.3333, 0.1866], ["C", 0.3333, 0.6667, 0.1866], ["C", 0.3333, 0.1667, 0.1866], ["C", 0.5, 0.5, 0.1866], ["C", 0.6667, 0.8333, 0.1866], ["C", 0.5, 1.0, 0.1866], ["C", 0.6667, 0.3333, 0.1866], ["C", 0.8333, 0.6667, 0.1866], ["C", 0.8333, 0.1667, 0.1866], ["Si", 1.0, 0.5, 0.2298], ["Si", 0.1667, 0.8333, 0.2298], ["Si", 0.0, 0.0, 0.2298], ["Si", 0.1667, 0.3333, 0.2298], ["Si", 0.3333, 0.6667, 0.2298], ["Si", 0.3333, 0.1667, 0.2298], ["Si", 0.5, 0.5, 0.2298], ["Si", 0.6667, 0.8333, 0.2298], ["Si", 0.5, 1.0, 0.2298], ["Si", 0.6667, 0.3333, 0.2298], ["Si", 0.8333, 0.6667, 0.2298], ["Si", 0.8333, 0.1667, 0.2298], ["C", 0.1667, 0.6667, 0.2442], ["C", 0.3333, 0.0, 0.2442], ["C", 0.1667, 0.1667, 0.2442], ["C", 0.3333, 0.5, 0.2442], ["C", 0.5, 0.8333, 0.2442], ["C", 0.5, 0.3333, 0.2442], ["C", 0.6667, 0.6667, 0.2442], ["C", 0.8333, 0.0, 0.2442], ["C", 0.6667, 0.1667, 0.2442], ["C", 0.8333, 0.5, 0.2442], ["C", 0.0, 0.8333, 0.2442], ["C", 0.0, 0.3333, 0.2442], ["H", 0.1667, 0.6667, 0.2686], ["H", 0.3333, 0.0, 0.2686], ["H", 0.1667, 0.1667, 0.2686], ["H", 0.3333, 0.5, 0.2686], ["H", 0.5, 0.8333, 0.2686], ["H", 0.5, 0.3333, 0.2686], ["H", 0.6667, 0.6667, 0.2686], ["H", 0.8333, 0.0, 0.2686], ["H", 0.6667, 0.1667, 0.2686], ["H", 0.8333, 0.5, 0.2686], ["H", 0.0, 0.8333, 0.2686], ["H", 0.0, 0.3333, 0.2686], ["O", 0.3297, 0.6706, 0.664], ["Sc", 0.5029, 0.9402, 0.8725], ["N", 0.6657, 0.839, 0.6651], ["Sc", 0.3353, 0.8819, 0.6902], ["O", 0.6887, 0.9918, 0.8444], ["Sc", 0.171, 0.5166, 0.695], ["O", 0.2357, 0.4743, 0.8453], ["O", 0.836, 0.5138, 0.7184], ["N", 0.8322, 0.1585, 0.9595], ["O", 0.0198, 0.797, 0.8956], ["O", 0.3373, 0.0128, 0.7222], ["O", 0.4938, 0.8448, 0.7142], ["Sc", 0.4895, 0.1811, 0.746], ["O", 0.881, 0.8292, 0.7771], ["O", 0.1633, 0.832, 0.6623], ["O", 0.5483, 0.8011, 0.8946], ["Sc", 0.9054, 0.4447, 0.8096], ["Sc", 0.6676, 0.0074, 0.6894], ["O", 0.6595, 0.6288, 0.8959], ["O", 0.1492, 0.1769, 0.7191], ["O", 0.3343, 0.6529, 0.9613], ["Sc", 0.2137, 0.8601, 0.7551], ["N", 0.024, 0.5956, 0.8477], ["O", 0.4342, 0.3177, 0.8444], ["O", 0.0862, 0.4504, 0.7934], ["Sc", 0.3022, 0.1325, 0.818], ["O", 0.4911, 0.3447, 0.9042], ["O", 0.332, 0.502, 0.7152], ["Nb", 0.1019, 0.2817, 0.8127], ["O", 0.1701, 0.0003, 0.7797], ["O", 0.8743, 0.796, 0.8474], ["N", 0.9746, 0.3334, 0.7141], ["O", 0.6883, 0.3402, 0.663], ["Sc", 0.5086, 0.6636, 0.691], ["Sc", 0.0138, 0.0066, 0.7529], ["Nb", 0.8138, 0.3555, 0.6963], ["N", 0.3393, 0.1637, 0.9609], ["O", 0.1777, 0.3321, 0.9622], ["O", 0.8502, 0.6908, 0.6633], ["Sc", 0.0011, 0.667, 0.9358], ["O", 0.8308, 0.6534, 0.9613], ["Nb", 0.0127, 0.1836, 0.6936], ["Sc", 0.1627, 0.4845, 0.9369], ["O", 0.6626, 0.8221, 0.9615], ["N", 0.0954, 0.138, 0.8398], ["O", 0.9934, 0.5082, 0.6652], ["O", 0.4883, 0.4964, 0.6636], ["Sc", 0.6071, 0.0807, 0.8067], ["O", 0.668, 0.6941, 0.7198], ["Sc", 0.6583, 0.4914, 0.9342], ["Sc", 0.8435, 0.6143, 0.872], ["Sc", 0.778, 0.6497, 0.7524], ["O", 0.577, 0.595, 0.8372], ["O", 0.993, 0.9905, 0.9625], ["Sc", 0.4451, 0.4755, 0.8737], ["O", 0.177, 0.7054, 0.7156], ["O", 0.4507, 0.3304, 0.7309], ["O", 0.1623, 0.8238, 0.9623], ["Nb", 0.5134, 0.8455, 0.7591], ["O", 0.1141, 0.7188, 0.7889], ["N", 0.939, 0.3014, 0.8415], ["N", 0.1587, 0.3338, 0.6657], ["O", 0.6734, 0.3394, 0.9613], ["Sc", 0.8389, 0.9932, 0.9404], ["N", 0.6899, 0.1652, 0.8921], ["O", 0.9887, 0.0158, 0.6633], ["N", 0.4294, 0.9528, 0.7746], ["O", 0.7149, 0.4221, 0.845], ["O", 0.829, 0.1764, 0.6634], ["Sc", 0.3378, 0.9928, 0.9415], ["O", 0.6925, 0.9803, 0.7773], ["Sc", 0.0036, 0.6935, 0.6926], ["O", 0.5831, 0.5402, 0.7752], ["O", 0.505, 0.0019, 0.6619], ["Sc", 0.3039, 0.2838, 0.9331], ["Nb", 0.049, 0.9966, 0.8742], ["O", 0.2848, 0.3307, 0.7945], ["Sc", 0.9993, 0.803, 0.8095], ["N", 0.9983, 0.4934, 0.9592], ["Nb", 0.836, 0.1497, 0.8724], ["Sc", 0.8325, 0.8438, 0.6919], ["Sc", 0.191, 0.7968, 0.8716], ["Sc", 0.6967, 0.8017, 0.8642], ["O", 0.1825, 0.1206, 0.9013], ["O", 0.7618, 0.2581, 0.7854], ["O", 0.3526, 0.9533, 0.8971], ["Sc", 0.499, 0.6805, 0.9328], ["O", 0.825, 0.4971, 0.9094], ["O", 0.3349, 0.4892, 0.91], ["N", 0.8447, 0.0246, 0.7175], ["O", 0.4878, 0.0954, 0.8411], ["O", 0.9797, 0.8237, 0.7226], ["Sc", 0.385, 0.4646, 0.7582], ["Nb", 0.0827, 0.4739, 0.8682], ["Sc", 0.8173, 0.3067, 0.9347], ["O", 0.3376, 0.1733, 0.6628], ["O", 0.1475, 0.6186, 0.9027], ["Sc", 0.8389, 0.1758, 0.7539], ["O", 0.9934, 0.1626, 0.7779], ["N", 0.8721, 0.994, 0.89], ["Sc", 0.3436, 0.315, 0.692], ["N", 0.4, 0.6623, 0.7759], ["O", 0.6752, 0.1898, 0.7202], ["O", 0.3434, 0.7845, 0.8457], ["O", 0.1641, 0.937, 0.8425], ["O", 0.5033, 0.504, 0.9607], ["Nb", 0.5955, 0.4533, 0.8124], ["O", 0.9923, 0.3259, 0.9018], ["Sc", 0.5638, 0.2557, 0.872], ["O", 0.8055, 0.5602, 0.7957], ["O", 0.4929, 0.9865, 0.9626], ["O", 0.5005, 0.2572, 0.7916], ["Sc", 0.2511, 0.6537, 0.8084]]}, "definitions": "The barrier for holes is the channel's valence edge less the insulator's, and that for electrons is the insulator's conduction edge less the channel's. By our own rule, the glass's valence edge passes over one filled level for every 20 anions, which in oxides usually puts it 0.2 to 0.7 eV under the highest, and with nitrogen can put it further. Its conduction edge passes over up to as many empty levels that are spread over fewer than ten atoms.", "run_times": ["r²SCAN and HSE06 on the channel's crystal (8 atoms): 8 s on 16 vCPUs (Intel Xeon).", "melt, quench and vibrations of the glass with PET-MAD, 6 runs (102 atoms): 1,617 to 5,100 s each on 4 vCPUs (AMD EPYC).", "r²SCAN relaxation of the glass in the DFT code, 6 runs (102 atoms): 180 to 276 s each on 16 vCPUs (AMD EPYC, Intel Xeon).", "levels of the glass in the DFT code, once with HSE06 and twice with dielectric-dependent PBE0, 6 runs (102 atoms): 249 to 385 s each on 16 vCPUs (AMD EPYC, Intel Xeon).", "melt and quench of the insulator on the channel with PET-MAD, 10 runs (281 atoms): 1,028 to 2,969 s each on 16 vCPUs (AMD EPYC).", "r²SCAN relaxation of the stack in the DFT code, 10 runs (377 atoms): 143 to 460 s each on 16 vCPUs (AMD EPYC, Intel Xeon)."]}